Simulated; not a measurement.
{"formula": "Zr2Sb2S7", "space_group": "Imm2", "property": "surface energy and band edges", "of": {"face": "(0 1 1)", "terminations": ["S, with Sb at 1.47 Å beneath it as cut", "S, with ZrSbS at 1.46 Å beneath it as cut"]}, "method": {"name": "r²SCAN+rVV10 on a slab", "program": "dft"}, "notes": ["The cut breaks 3.1 Sb–S (2.99 Å) and 3.1 Zr–S (2.72 Å) bonds per nm², for the two new faces together.", "The slab's two sides differ, so its energy and stress are their means, and any pair of numbers is in the order of the terminations.", "The slab is bare and stoichiometric. A learned potential (PET-OMat) chose its cut.", "The values leave out spin–orbit coupling.", "The remaining notes are on the crystal's structure and ground state.", "Without spin–orbit coupling, a narrow gap in r²SCAN+rVV10 of a compound of Sb, Te, Hg or Tl can be too wide as well as too narrow."], "caution": "Some of these results are doubtful; see the notes after them.", "structure": {"cell": {"a": 3.691, "b": 13.596, "c": 11.234}, "sites": [["Zr", "2a", 0, 0, 0], ["Zr", "2b", 0, 0.5, 0.2041], ["Sb", "4d", 0, 0.216, 0.4916], ["S", "2a", 0, 0, 0.5397], ["S", "4d", 0, 0.1119, 0.8238], ["S", "4d", 0, 0.3076, 0.1375], ["S", "4d", 0, 0.3884, 0.586]], "relaxed_in": "r²SCAN+rVV10", "starting_structure": "a calculated one from the Alexandria database", "slab": {"atoms": 33, "thickness_A": 26.0, "surface_cell": {"a": 3.69, "b": 9.01, "gamma": 78.2}}}, "values": {"mean_surface_energy_J_per_m2": null, "ionisation_energy_eV": null, "electron_affinity_eV": null}, "ground_state": {"method": "r²SCAN+rVV10", "program": "dft", "energy_above_hull_meV_per_atom": 88, "magnetic_order": "none"}, "notes_on_the_results": {"notes": ["As cut, the slab has an electric field inside, from a polar cut or from charge that passes between its sides, and it wasn't relaxed. Another termination of this face needn't have one. Such a field tilts a slab's levels, and makes its energy depend on its thickness. So its figures are unreliable, and none is given as a value.", "The remaining notes are on the crystal's structure and ground state.", "The crystal's relaxation moved far from the starting structure."], "on_the_method": {"known_error": "None applies, since it gives no value."}}, "run_times": {"this_property": ["The learned potential PET-OMat, first guess at the structure, which DFT may not use (11 atoms): 9 s on 4 vCPUs (AMD EPYC).", "The learned potential PET-OMat, screening and relaxations of candidate slabs, 5 runs (at most 128 atoms): from 60 s (1 face) to 4.7 min (15 faces) on 16 vCPUs, summing to 13 min.", "r²SCAN+rVV10 single point, 6 runs (cell with vacuum): from 17 s (33 atoms, 12 k-points) to 51 s (55 atoms, 6 k-points) on 16 vCPUs, summing to 2.9 min.", "r²SCAN+rVV10 single point, 7 runs: from 10 s (11 atoms, 54 k-points) to 40 s (22 atoms, 8 k-points, cell with vacuum) on 4 vCPUs, summing to 2.1 min.", "r²SCAN+rVV10 relaxation in a fixed cell, 3 runs (cell with vacuum): from 16 s (22 atoms, 10 k-points, 8 steps) to 59 s (33 atoms, 10 k-points, 6 steps) on 16 vCPUs, summing to 2.2 min.", "r²SCAN+rVV10 single point with band energies (33 atoms, 12 k-points, bands at 21 k-points, cell with vacuum): 41 s on 16 vCPUs (AMD EPYC).", "r²SCAN+rVV10 single point with band energies, 2 runs (11 atoms, bands at 1 k-point): 9 s (24 k-points) and 11 s (81 k-points) on 4 vCPUs (AMD EPYC).", "HSE06 single point with band energies (11 atoms, 81 k-points, bands at 6 k-points): 42 s on 16 vCPUs (AMD EPYC).", "HSE06 single point (22 atoms, 8 k-points, cell with vacuum): 46 s on 16 vCPUs (AMD EPYC).", "Together these used 5.5 vCPU-hours.", "These runs were for 5 cuts of its faces together."]}}